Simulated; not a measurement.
{"formula": "Ni2Cu5Ga", "space_group": "Pbam", "property": "Bader charges", "method": {"name": "r²SCAN, with Bader's analysis of the density", "program": "our DFT code", "known_error": "In our tests on over 100 crystals, our DFT code's and VASP's mean charges of an element differed by 0.01 e in the median, and by about 0.3 e at most, in perchlorates, where our DFT code's match a calculation with all the electrons."}, "notes": ["A Bader charge is not an oxidation state: in a salt it's usually smaller, and in an alloy it also counts how the atoms share the space.", "Our own script averages the atoms' charges, and gives any maximum of the density on a bond between two like atoms of a non-metal or metalloid to those atoms.", "Electrons between the atoms, as in an electride, count as an atom's unless the density has a maximum there."], "values": {"mean_charges_e": {"Ni": -0.13, "Cu": -0.02, "Ga": 0.34}, "mean_basin_volumes_Å3": {"Ni": 11.6, "Cu": 11.3, "Ga": 11.8}}, "structure": {"cell": {"a": 5.078, "b": 10.144, "c": 3.542}, "sites": [["Ni", "4g", 0.2314, 0.3793, 0], ["Cu", "2b", 0, 0, 0.5], ["Cu", "4g", 0.2292, 0.13, 0], ["Cu", "4h", 0.022, 0.7515, 0.5], ["Ga", "2d", 0, 0.5, 0.5]], "relaxed_in": "r²SCAN", "starting_structure": "a calculated one from the Alexandria database"}, "ground_state": {"method": "r²SCAN", "program": "our DFT code", "energy_above_hull_meV_per_atom": 32, "magnetic_order": "none"}, "run_times": {"this_property": ["Our DFT code, r²SCAN single point with Bader charges (16 atoms, 512 k-points): 37 s on 16 vCPUs (Intel Xeon)."]}}